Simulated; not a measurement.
{"formula": "Ba3Y2MoO9", "space_group": "Immm", "property": "band gap under pressure", "method": {"name": "r²SCAN, from cells of slightly less and more volume with the shape and atoms relaxed, at 0 K", "program": "dft", "known_error": "In our tests of r²SCAN on nine mostly stiff crystals without moments, the gap's dE/d ln V was on average 1.0 eV from the measured one and its dE/dP 7 meV per GPa, though a soft crystal's error per GPa can be many times that."}, "notes": ["The remaining notes are on the crystal's structure and ground state.", "The gap in r²SCAN is typically 20 to 30% too narrow, by our tests."], "caution": "Some of these results are doubtful; see the notes after them.", "structure": {"cell": {"a": 6.029, "b": 8.54, "c": 18.07}, "sites": [["Ba", "4g", 0, 0.2381, 0], ["Ba", "8l", 0, 0.259, 0.3382], ["Y", "2b", 0, 0.5, 0.5], ["Y", "2c", 0.5, 0.5, 0], ["Y", "4i", 0, 0, 0.1719], ["Mo", "4j", 0.5, 0, 0.3348], ["O", "4h", 0, 0.2463, 0.5], ["O", "8l", 0, 0.2731, 0.1701], ["O", "8m", 0.2501, 0, 0.0899], ["O", "8m", 0.2698, 0, 0.2613], ["O", "8m", 0.2757, 0, 0.4108]], "relaxed_in": "r²SCAN", "starting_structure": "a calculated one from the Materials Project"}, "values": {"gap_slope_with_pressure_meV_per_GPa": -29.0, "gap_slope_with_log_volume_eV": 3.79, "least_direct_gap_slope_with_log_volume_eV": 3.83, "hydrostatic_bulk_modulus_GPa": 131}, "ground_state": {"method": "r²SCAN", "program": "dft", "energy_above_hull_meV_per_atom": 22, "band_gap_eV": 1.71, "magnetic_order": "none"}, "notes_on_the_results": {"notes": ["With 2% less and more volume (steps of 0.02 in ln V), and the shape and atoms relaxed, the pressure changes by +2.74 and −2.49 GPa, which is a bulk modulus of 131 GPa. Each 1% of volume changes a by 0.33%, b by 0.34% and c by 0.33%.", "The r²SCAN gap changes by −77 meV when squeezed and by +75 meV when stretched, so dE/d ln V is 3.79 eV and dE/dP is −29.0 meV per GPa.", "The least direct gap changes by −77 meV when squeezed and by +76 meV when stretched, so its dE/d ln V is 3.83 eV and its dE/dP is −29.3 meV per GPa.", "A small strain leads to a lower energy, so the structure may be unstable, and these results are for it with its symmetry kept.", "The remaining notes are on the crystal's structure and ground state.", "The crystal lies 22 meV per atom above another structure of this formula, one built by analogy with a form of Ba₃Er₂MoO₉, in space group C2/c."]}, "run_times": {"this_property": ["r²SCAN relaxation in a fixed cell, 6 runs (30 atoms, 72 k-points): from 21 s (1 step) to 50 s (7 steps) on 16 vCPUs (Intel Xeon), summing to 3.8 min.", "r²SCAN single point with band energies, 3 runs (30 atoms, 24 k-points, bands at 27 k-points): 13 to 35 s each on 16 vCPUs (Intel Xeon), summing to 67 s.", "Together these used 78 vCPU-minutes."]}}